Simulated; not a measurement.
{"formula": "PdAg5Au4", "space_group": "P4/mmm", "property": "relaxed structure and formation energy", "method": {"name": "r²SCAN", "program": "dft", "known_error": "On alloys and other crystals with few anions or none in our tests, it missed measured formation enthalpies by 0.05 eV per atom and volumes by 1.5% on average. Its competing phases and elements may have used any of our builds. Put on one zero, their energies agreed within 0.13 meV per atom in nine of ten, but about one magnetic run in fifty ended in another state."}, "notes": ["A learned potential took the relaxation's first steps, and DFT finished it. No distortion of lower symmetry was looked for, except any that an order of spins or orbitals brings, so the crystal may be unstable against one.", "The values with spin–orbit coupling rest on a further run, with no atom moved. All the others leave it out.", "The hull is built from a list of measured and predicted phases of these elements, in the same method. Most of those were relaxed by a learned potential and then loosely by DFT, which in a few left the potential's cell as it was.", "In our tests the cohesive energies of 22 transition metals missed by 0.4 eV per atom on average, and a compound carries its elements' errors in proportion.", "The states at the Fermi level are averaged over about 0.1 eV.", "A label such as Ag1 counts that element's sites, in the structure's order.", "The formation energy is relative to fcc Pd (ferromagnetic in r²SCAN, unlike the real metal; the moments lower that metal by about 10 meV per Pd atom), fcc Ag and fcc Au.", "Our list of phases has no other structure of this formula, so none was compared."], "values": {"formation_energy_eV_per_atom": -0.08, "energy_above_hull_meV_per_atom": 18, "cohesive_energy_eV_per_atom": 3.29, "band_gap_eV": 0.0, "states_at_fermi_level_per_eV_per_atom": 0.28, "unenhanced_sommerfeld_coefficient_mJ_per_K2_per_mol_of_atoms": 0.66, "density_g_per_cm3": 13.94, "volume_Å3_per_atom": 17.08, "magnetic_order": "none", "formation_energy_with_spin_orbit_eV_per_atom": -0.079, "band_gap_with_spin_orbit_eV": 0.0, "states_at_fermi_level_with_spin_orbit_per_eV_per_atom": 0.28, "dimensions_of_bonding": 3, "is_polar": false, "nearest_neighbours_Å": {"Pd–Ag": 2.81, "Ag–Ag": 2.89, "Au–Au": 2.89}, "neighbours": {"Pd": "8 Ag at 2.81 Å and 4 Pd at 2.89 Å [cuboctahedron]", "Ag1": "4 Ag at 2.89 Å and 8 Au at 2.91 Å [cuboctahedron]", "Ag2": "4 Pd at 2.81 Å, 4 Ag at 2.89 Å and 4 Au at 2.91 Å [cuboctahedron]", "Ag3": "4 Ag at 2.89 Å and 8 Au at 2.91 Å [cuboctahedron]", "Au1": "4 Au at 2.89 Å and 8 Ag at 2.91 Å [cuboctahedron]", "Au2": "4 Au at 2.89 Å and 8 Ag at 2.91 Å [cuboctahedron]"}, "lowest_mixture_of_other_formulas": [{"formula": "PdAg6Au5", "space_group": "Immm", "share_of_atoms": 0.9, "formation_energy_eV_per_atom": -0.095, "structure_is_from": "Alexandria"}, {"formula": "PdAg2Au", "space_group": "P4/mmm", "share_of_atoms": 0.1, "formation_energy_eV_per_atom": -0.116, "structure_is_from": "Alexandria"}], "energy_above_that_mixture_meV_per_atom": 18}, "structure": {"cell": {"a": 2.889, "c": 20.464}, "sites": [["Pd", "1a", 0, 0, 0], ["Ag", "1d", 0.5, 0.5, 0.5], ["Ag", "2h", 0.5, 0.5, 0.0944], ["Ag", "2h", 0.5, 0.5, 0.2969], ["Au", "2g", 0, 0, 0.1955], ["Au", "2g", 0, 0, 0.3984]], "relaxed_in": "r²SCAN", "before_relaxation": {"source": "a calculated one from the Alexandria database", "space_group": "P4/mmm", "cell": {"a": 2.924, "c": 20.635}, "sites": [["Pd", "1a", 0, 0, 0], ["Ag", "1d", 0.5, 0.5, 0.5], ["Ag", "2h", 0.5, 0.5, 0.0946], ["Ag", "2h", 0.5, 0.5, 0.297], ["Au", "2g", 0, 0, 0.1958], ["Au", "2g", 0, 0, 0.3986]]}}, "notes_on_the_results": {"notes": ["The relaxed crystal is itself among the listed phases, one from Alexandria.", "No lower state came from starting with parallel or opposed spins."]}, "run_times": {"relaxation_and_ground_state": ["The learned potential PET-MAD, first guess at the structure, which DFT may not use (10 atoms): 11 s on 4 vCPUs (AMD EPYC).", "r²SCAN single point, 9 runs: from 11 s (10 atoms, 64 k-points, spin-polarised) to 38 s (20 atoms, 98 k-points, spin-polarised, light settings) on 4 vCPUs (AMD EPYC), summing to 2.9 min.", "r²SCAN single point, 3 runs (20 atoms, spin-polarised, light settings): from 14 s (121 k-points) to 22 s (98 k-points) on 16 vCPUs (AMD EPYC), summing to 57 s.", "r²SCAN relaxation, 2 runs (10 atoms, 5 steps): 12 s (242 k-points) and 15 s (576 k-points) on 16 vCPUs (AMD EPYC).", "r²SCAN single point with band energies (10 atoms, 256 k-points, bands at 155 k-points): 16 s on 16 vCPUs (AMD EPYC).", "r²SCAN single point with density of states (10 atoms, 98 k-points, 784-point k-mesh for the density of states): 21 s on 4 vCPUs (AMD EPYC).", "r²SCAN+SOC single point with density of states (10 atoms, 98 k-points, 784-point k-mesh for the density of states): 28 s on 16 vCPUs (AMD EPYC).", "Together these used 48 vCPU-minutes."]}}